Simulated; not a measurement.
{"formula": "Ca2TiO4", "space_group": "Pnma", "property": "surface energy and band edges", "of": {"face": "(1 0 0)", "termination": "Ca, with 2 O at 0.67 Å beneath it as cut"}, "method": {"name": "r²SCAN on a slab, with HSE06 for the band edges that are marked so", "program": "dft", "known_error": "In our tests on ten faces, ionisation energies were on average 0.4 eV off in HSE06 and 0.8 in r²SCAN, and up to 1.1 and 1.7 too low (MgO), and seven faces' affinities 0.3 and 0.4 eV off on average, and up to 0.9 and 1.2; the surface energy is untested."}, "notes": ["The cut breaks 16.5 Ca–O (2.40 to 2.47 Å) bonds per nm², for the two new faces together.", "The slab is bare and stoichiometric. A learned potential (PET-OMat) chose its cut and starting positions, from which r²SCAN relaxed it, with its middle held. A reconstruction may have been missed.", "The remaining notes are on the crystal's structure and ground state.", "In a wide-gap oxide of Ti, V, Nb, Ta, Mo or W, the gap in r²SCAN is typically 0 to 15% below the measured edge of absorption, by our tests."], "values": {"surface_energy_J_per_m2": 0.92, "ionisation_energy_eV": 4.72, "electron_affinity_eV": -0.04, "ionisation_energy_hse06_eV": 5.4, "electron_affinity_hse06_eV": -0.43, "tensile_surface_stress_averaged_over_directions_N_per_m": -0.9, "outer_atoms_move_out_from_slab_middle_A": {"Ca": -0.29}}, "structure": {"cell": {"a": 11.356, "b": 6.754, "c": 5.39}, "sites": [["Ca", "4a", 0, 0, 0], ["Ca", "4c", 0.2223, 0.25, 0.4929], ["Ti", "4c", 0.4038, 0.25, 0.9351], ["O", "4c", 0.0479, 0.25, 0.7152], ["O", "4c", 0.4071, 0.25, 0.2755], ["O", "8d", 0.1633, 0.5397, 0.2802]], "relaxed_in": "r²SCAN", "starting_structure": "a guess, made by putting other elements into another crystal's structure, and relaxing or resizing it with learned potentials", "slab": {"atoms": 56, "thickness_A": 22.7, "surface_cell": {"a": 5.39, "b": 6.75, "gamma": 90.0}}}, "ground_state": {"method": "r²SCAN", "program": "dft", "energy_above_hull_meV_per_atom": 0, "magnetic_order": "none"}, "notes_on_the_results": {"notes": ["The slab's lowest empty level lies 0.7 eV below the crystal's conduction band. It isn't counted as a state of the face, since it is bound by under 0.7 eV, if at all, and so probably spreads into the vacuum."]}, "run_times": {"this_property": ["The learned potential PET-OMat, first guess at the structure, which DFT may not use (28 atoms): 13 s on 4 vCPUs (AMD EPYC).", "The learned potential PET-OMat, screening and relaxations of candidate slabs, 3 runs (at most 128 atoms): from 2.7 min (1 face) to 12 min (13 faces) on 16 vCPUs (AMD EPYC), summing to 19 min.", "r²SCAN relaxation in a fixed cell, 6 runs (cell with vacuum): from 13 s (28 atoms, 9 k-points, 4 steps) to 52 s (84 atoms, 6 k-points, 7 steps) on 16 vCPUs (AMD EPYC), summing to 3.4 min.", "r²SCAN single point, 6 runs: from 18 s (28 atoms, 36 k-points) to 46 s (56 atoms, 3 k-points, cell with vacuum) on 4 vCPUs (AMD EPYC), summing to 2.8 min.", "r²SCAN single point, 6 runs (cell with vacuum): from 16 s (56 atoms, 6 k-points) to 48 s (84 atoms, 8 k-points) on 16 vCPUs (AMD EPYC), summing to 2.9 min.", "r²SCAN single point with band energies, 3 runs (cell with vacuum): from 49 s (56 atoms, 12 k-points, bands at 22 k-points) to 2.0 min (84 atoms, 8 k-points, bands at 18 k-points) on 16 vCPUs (AMD EPYC), summing to 4.5 min.", "r²SCAN single point with band energies, 2 runs (28 atoms, bands at 1 k-point): 14 s (16 k-points) and 15 s (18 k-points) on 4 vCPUs (AMD EPYC).", "HSE06 single point, 4 runs: from 16 s (28 atoms, 18 k-points) to 1.9 min (56 atoms, 6 k-points, cell with vacuum) on 16 vCPUs (AMD EPYC), summing to 3.9 min.", "Together these used 9.1 vCPU-hours.", "These runs were for 3 cuts of its faces together."]}}